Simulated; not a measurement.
{"material": "amorphous Sc₂Ti₂O₇ on Si", "family": "amorphous insulators on silicon, germanium and other cubic channels", "design": {"channel": "Si", "host": "Ti", "guest": "Sc", "share": 0.5, "nitrogen": 0}, "what": "one periodic stack of amorphous Sc₂Ti₂O₇ and Si(001), with two interfaces", "formula": "Sc22Ti22O93Si88", "method": "A stack is periodic, with two abrupt interfaces on Si(001), and has no native oxide, interlayer, hydrogen or fixed charge. The insulator has just enough extra anions to take the electrons of the faces' cut bonds. The insulator was melted and quenched between the faces by the learned potential PET-MAD, with every mass set to 25 u, under restraints that keep the channel whole, its back bonds free of anions, the anions apart and the film unpolarised. Then r²SCAN relaxed it for up to about eight steps at one k-point, with the channel's inner planes held, and lined up the two sides by the potentials at their atoms. The insulator's edges are medians over 6 cells of the glass alone, which PET-MAD quenched and r²SCAN relaxed. They are from PBE0 with 1/ε∞ of exact exchange, in one snapshot of PET-MAD's zero-point and 300 K vibrations. The channel's edges are HSE06's at r²SCAN's lattice, with the valence edge raised as spin–orbit coupling raises r²SCAN's. The code is our DFT code, but for the channel's lattice and spin–orbit shift and the glass's ε∞, which are VASP's.", "check_against_measurements": {"summary": "This method failed its check, against internal photoemission from one group on 12 channels and photoemission from seven groups on silicon. Between channels, a change in the insulator's conduction edge over the channel's valence edge was 0.68 eV off (root mean square), where 0.5 was allowed and predicting no change gives 0.70. A change of insulator was 0.69 eV off for electrons, against 0.64, and 0.87 for holes, against 0.92. Without silica, both were about twice as far off as predicting no change. Against internal photoemission, the conduction edges of insulators other than silica lay 0.5 eV too low on silicon, on average, and 0.5 eV too high on germanium. Barriers for holes were 0.7 eV too high on average, and Al₂O₃'s and HfO₂'s on silicon 0.9 to 2.3 eV too high. Nine of the alloy channels weren't compared, SiGe among them. The channel's gap, which the barrier for electrons subtracts, is unchecked, as are the density, the permittivity and the bonds.", "properties": {}}, "caveats": ["The potential feels no long-range field, and it sets where the ions near the interface end up, and so the interface's dipole. Melting eight pairs again in r²SCAN moved their mean barriers by up to 0.7 eV, and the standard errors leave that out.", "A stack has a gap if r²SCAN gives it over 0.3 eV at its one k-point. The others are averaged in, and the mean is unsound if they are the majority.", "By our own rule, a cell is partly crystallised if its cations' strongest Bragg peak is over half a perfect crystal's. Glassy ones have 0.15 to 0.4 of it, and some lie between.", "The hybrid's gaps of these glasses can miss those of real films by about 2 eV either way. Silica's is 9.9 eV against a measured 8.9 (Afanas'ev and Stesmans, 2000)."], "against_photoemission": "This very pair wasn't compared. In the check's LaScO₃ on Si, the insulator's conduction edge over the channel's valence edge is 0.18 eV below one group's measured value, and the barrier for holes is within 0.1 eV of what follows from that group's gap of the insulator. In the check's Sc₂O₃ on Si, the insulator's conduction edge over the channel's valence edge is 0.33 eV below one group's measured value, and the barrier for holes is 0.51 eV above what follows from that group's gap of the insulator. In the check's TiO₂ on Si, the barrier for holes is 1.13 eV above one group's measured value. This design may miss by another amount.", "this_stack": {"electron_barrier_ev": 0.641, "hole_barrier_ev": 3.33, "r2scan_gap_at_one_k_point_ev": 0.5}, "mean_of_all_stacks": {"electron_barrier_ev": 0.273, "hole_barrier_ev": 3.698, "percent_with_a_gap": 50.0}, "partly_crystallised": false, "strongest_bragg_peak_of_the_cations": 0.27, "mean_atom_of_the_channel_faces": {"bonds_to_insulator_anions": 2.0, "bonds_to_insulator_cations": 0.0, "bonds_along_the_face": 0.0, "share_with_under_four_bonds": 0.0}, "largest_force_left_ev_angstrom": 0.286, "quench_ps": 13.8, "structure_from_learned_potential": {"lattice_angstrom": [[10.88, 0.0, 0.0], [0.0, 10.88, 0.0], [0.0, 0.0, 30.995]], "sites_fractional": [["Si", 0.0253, 0.02, 0.4506], ["Si", 0.2327, 0.2277, 0.439], ["Si", 0.9819, 0.4862, 0.436], ["Si", 0.2842, 0.7632, 0.4418], ["Si", 0.482, 0.9805, 0.4388], ["Si", 0.7823, 0.276, 0.439], ["Si", 0.5248, 0.5316, 0.4391], ["Si", 0.7351, 0.7353, 0.4392], ["Si", 0.1258, 0.3723, 0.3954], ["Si", 0.373, 0.1211, 0.3949], ["Si", 0.1246, 0.8704, 0.403], ["Si", 0.3813, 0.6277, 0.3933], ["Si", 0.6266, 0.3757, 0.3981], ["Si", 0.884, 0.1218, 0.3994], ["Si", 0.6273, 0.8767, 0.3955], ["Si", 0.8711, 0.625, 0.3936], ["Si", 0.0012, 0.2477, 0.3516], ["Si", 0.2453, 0.9946, 0.3529], ["Si", 0.0017, 0.7523, 0.3535], ["Si", 0.2509, 0.4995, 0.352], ["Si", 0.5, 0.2504, 0.3529], ["Si", 0.754, 0.0029, 0.3531], ["Si", 0.5037, 0.7538, 0.35], ["Si", 0.7467, 0.499, 0.3508], ["Si", 0.125, 0.125, 0.3071], ["Si", 0.375, 0.375, 0.3071], ["Si", 0.125, 0.625, 0.3071], ["Si", 0.375, 0.875, 0.3071], ["Si", 0.625, 0.125, 0.3071], ["Si", 0.875, 0.375, 0.3071], ["Si", 0.625, 0.625, 0.3071], ["Si", 0.875, 0.875, 0.3071], ["Si", 0.0, 0.0, 0.2633], ["Si", 0.25, 0.25, 0.2633], ["Si", 0.0, 0.5, 0.2633], ["Si", 0.25, 0.75, 0.2633], ["Si", 0.5, 0.0, 0.2633], ["Si", 0.75, 0.25, 0.2633], ["Si", 0.5, 0.5, 0.2633], ["Si", 0.75, 0.75, 0.2633], ["Si", 0.125, 0.375, 0.2194], ["Si", 0.375, 0.125, 0.2194], ["Si", 0.125, 0.875, 0.2194], ["Si", 0.375, 0.625, 0.2194], ["Si", 0.625, 0.375, 0.2194], ["Si", 0.875, 0.125, 0.2194], ["Si", 0.625, 0.875, 0.2194], ["Si", 0.875, 0.625, 0.2194], ["Si", 0.0, 0.25, 0.1755], ["Si", 0.25, 0.0, 0.1755], ["Si", 0.0, 0.75, 0.1755], ["Si", 0.25, 0.5, 0.1755], ["Si", 0.5, 0.25, 0.1755], ["Si", 0.75, 0.0, 0.1755], ["Si", 0.5, 0.75, 0.1755], ["Si", 0.75, 0.5, 0.1755], ["Si", 0.125, 0.125, 0.1316], ["Si", 0.375, 0.375, 0.1316], ["Si", 0.125, 0.625, 0.1316], ["Si", 0.375, 0.875, 0.1316], ["Si", 0.625, 0.125, 0.1316], ["Si", 0.875, 0.375, 0.1316], ["Si", 0.625, 0.625, 0.1316], ["Si", 0.875, 0.875, 0.1316], ["Si", 0.0021, 0.9966, 0.0852], ["Si", 0.2517, 0.2449, 0.0865], ["Si", 0.999, 0.4997, 0.0896], ["Si", 0.2466, 0.7525, 0.0874], ["Si", 0.5021, 0.9968, 0.0874], ["Si", 0.7465, 0.2523, 0.087], ["Si", 0.5015, 0.4992, 0.0856], ["Si", 0.7492, 0.7484, 0.0855], ["Si", 0.1219, 0.3749, 0.0468], ["Si", 0.3745, 0.1138, 0.0417], ["Si", 0.1224, 0.8666, 0.0382], ["Si", 0.371, 0.6267, 0.0447], ["Si", 0.6233, 0.373, 0.0388], ["Si", 0.869, 0.1219, 0.0445], ["Si", 0.6233, 0.8735, 0.041], ["Si", 0.8748, 0.6153, 0.0433], ["Si", 0.9803, 0.2654, 0.0046], ["Si", 0.2744, 0.9667, 0.9951], ["Si", 0.0167, 0.7088, 0.9969], ["Si", 0.2326, 0.511, 0.0028], ["Si", 0.5179, 0.2184, 0.9983], ["Si", 0.7332, 0.0175, 0.9968], ["Si", 0.4799, 0.7596, 0.9986], ["Si", 0.775, 0.4758, 0.9949], ["Ti", 0.7587, 0.531, 0.641], ["O", 0.1354, 0.9662, 0.7471], ["Sc", 0.9662, 0.9507, 0.7187], ["O", 0.4482, 0.9194, 0.6139], ["Ti", 0.9139, 0.1489, 0.8466], ["O", 0.7655, 0.4321, 0.8573], ["O", 0.5392, 0.0373, 0.4831], ["O", 0.8246, 0.9792, 0.8336], ["O", 0.1848, 0.9381, 0.5807], ["Ti", 0.0451, 0.6486, 0.7808], ["O", 0.5952, 0.1504, 0.6313], ["O", 0.2527, 0.5423, 0.7149], ["O", 0.199, 0.2927, 0.8078], ["O", 0.6695, 0.9326, 0.645], ["O", 0.8401, 0.1476, 0.6636], ["O", 0.2158, 0.461, 0.6389], ["O", 0.4957, 0.3944, 0.8803], ["O", 0.9886, 0.75, 0.5491], ["O", 0.9168, 0.6008, 0.6372], ["O", 0.5516, 0.6863, 0.9616], ["O", 0.2682, 0.6934, 0.4886], ["Sc", 0.8388, 0.6876, 0.7206], ["Ti", 0.9884, 0.2294, 0.6755], ["Sc", 0.4003, 0.351, 0.5262], ["O", 0.999, 0.6031, 0.7241], ["Sc", 0.5754, 0.46, 0.7238], ["O", 0.5417, 0.2493, 0.5469], ["Ti", 0.4707, 0.1883, 0.7456], ["O", 0.4462, 0.4237, 0.6566], ["O", 0.6007, 0.6395, 0.854], ["O", 0.879, 0.3634, 0.9803], ["O", 0.6257, 0.1195, 0.986], ["O", 0.732, 0.1889, 0.7933], ["O", 0.9869, 0.1953, 0.7956], ["O", 0.3898, 0.7486, 0.8722], ["O", 0.7534, 0.523, 0.9452], ["O", 0.9397, 0.7329, 0.9526], ["O", 0.0162, 0.7334, 0.8336], ["O", 0.0102, 0.0474, 0.8755], ["O", 0.8269, 0.7342, 0.8742], ["O", 0.0856, 0.1862, 0.5717], ["O", 0.3081, 0.938, 0.6818], ["O", 0.6134, 0.8568, 0.8961], ["O", 0.0804, 0.0832, 0.6797], ["O", 0.738, 0.5351, 0.7008], ["Ti", 0.6778, 0.0044, 0.7869], ["Sc", 0.0887, 0.5767, 0.6672], ["O", 0.3035, 0.283, 0.4797], ["O", 0.4971, 0.6204, 0.7288], ["Sc", 0.6312, 0.2947, 0.8381], ["O", 0.0517, 0.2025, 0.9656], ["O", 0.8819, 0.3821, 0.4528], ["Sc", 0.1222, 0.1366, 0.9142], ["O", 0.9276, 0.9647, 0.5906], ["Ti", 0.1398, 0.3432, 0.5897], ["Ti", 0.6316, 0.1321, 0.5193], ["Ti", 0.301, 0.3945, 0.6966], ["O", 0.6307, 0.6324, 0.4533], ["Sc", 0.2847, 0.8653, 0.9028], ["O", 0.7604, 0.799, 0.573], ["O", 0.1267, 0.6082, 0.9855], ["Ti", 0.0733, 0.3193, 0.7699], ["O", 0.0577, 0.4763, 0.7979], ["Sc", 0.111, 0.6208, 0.5279], ["O", 0.0004, 0.2827, 0.8794], ["O", 0.1414, 0.7649, 0.9054], ["O", 0.3074, 0.3252, 0.5798], ["O", 0.3808, 0.1617, 0.6917], ["Sc", 0.4158, 0.5665, 0.8599], ["Sc", 0.9504, 0.7819, 0.6196], ["Ti", 0.3634, 0.5362, 0.6144], ["Ti", 0.0628, 0.0268, 0.561], ["O", 0.0197, 0.3433, 0.6378], ["O", 0.4129, 0.3597, 0.7379], ["Sc", 0.494, 0.0156, 0.6641], ["O", 0.5803, 0.0127, 0.8342], ["O", 0.7976, 0.8014, 0.4809], ["Ti", 0.7388, 0.0625, 0.6216], ["Sc", 0.8702, 0.3925, 0.9082], ["O", 0.8929, 0.8258, 0.6798], ["Sc", 0.5829, 0.7913, 0.6009], ["O", 0.1215, 0.7381, 0.6411], ["O", 0.3962, 0.685, 0.6332], ["O", 0.6509, 0.641, 0.6272], ["O", 0.7197, 0.0535, 0.5599], ["O", 0.0848, 0.4561, 0.5554], ["O", 0.1583, 0.2922, 0.7165], ["Sc", 0.5298, 0.8234, 0.8373], ["Ti", 0.7143, 0.5504, 0.8209], ["O", 0.8295, 0.6303, 0.7892], ["Ti", 0.9977, 0.6921, 0.8962], ["O", 0.46, 0.2515, 0.9519], ["O", 0.9359, 0.8123, 0.7639], ["Sc", 0.2547, 0.8993, 0.7913], ["O", 0.1314, 0.1259, 0.4562], ["O", 0.7841, 0.9771, 0.9503], ["O", 0.2628, 0.2417, 0.8891], ["O", 0.567, 0.0427, 0.7403], ["O", 0.3742, 0.8572, 0.9765], ["O", 0.5026, 0.7491, 0.5424], ["Ti", 0.2344, 0.0623, 0.7097], ["Sc", 0.6765, 0.694, 0.9155], ["Ti", 0.4066, 0.6325, 0.5277], ["O", 0.4092, 0.8062, 0.7833], ["O", 0.0438, 0.5651, 0.4733], ["O", 0.2296, 0.011, 0.947], ["O", 0.6277, 0.2685, 0.7191], ["O", 0.2779, 0.9852, 0.85], ["O", 0.3229, 0.0849, 0.7665], ["Sc", 0.1317, 0.4097, 0.8583], ["O", 0.1888, 0.7228, 0.7715], ["Sc", 0.3194, 0.1627, 0.8279], ["O", 0.4721, 0.4975, 0.5687], ["Ti", 0.8614, 0.8508, 0.5338], ["O", 0.0011, 0.5222, 0.894], ["Sc", 0.7154, 0.0038, 0.8916], ["Ti", 0.3674, 0.3545, 0.9173], ["Ti", 0.8536, 0.8081, 0.8187], ["O", 0.6895, 0.8304, 0.7926], ["O", 0.8152, 0.0355, 0.7412], ["O", 0.3074, 0.4353, 0.9669], ["O", 0.3821, 0.8745, 0.4522], ["Ti", 0.3592, 0.649, 0.7576], ["O", 0.6301, 0.4432, 0.7893], ["O", 0.9152, 0.2988, 0.7258], ["O", 0.4535, 0.5034, 0.4851], ["Ti", 0.7749, 0.2008, 0.7347], ["O", 0.2721, 0.485, 0.8867], ["O", 0.2733, 0.6186, 0.5654], ["O", 0.7631, 0.1933, 0.8792], ["Sc", 0.2822, 0.838, 0.625], ["O", 0.732, 0.2154, 0.4835], ["O", 0.9891, 0.9848, 0.5016], ["O", 0.4795, 0.226, 0.8059], ["O", 0.3649, 0.5474, 0.8012], ["Sc", 0.5481, 0.3223, 0.6109], ["O", 0.7097, 0.3858, 0.6187]]}, "structure_after_r2scan": {"lattice_angstrom": [[10.88, 0.0, 0.0], [0.0, 10.88, 0.0], [0.0, 0.0, 30.995]], "sites_fractional": [["Si", 0.0279, 0.0243, 0.4463], ["Si", 0.2338, 0.2291, 0.4373], ["Si", 0.9831, 0.4872, 0.4369], ["Si", 0.2863, 0.7672, 0.4419], ["Si", 0.4798, 0.9847, 0.4378], ["Si", 0.7821, 0.2798, 0.4388], ["Si", 0.5229, 0.5356, 0.4411], ["Si", 0.7354, 0.7347, 0.4377], ["Si", 0.1263, 0.3754, 0.3957], ["Si", 0.3727, 0.1227, 0.3937], ["Si", 0.1256, 0.8708, 0.4024], ["Si", 0.3814, 0.6293, 0.3943], ["Si", 0.6244, 0.3786, 0.3994], ["Si", 0.8824, 0.1253, 0.3988], ["Si", 0.6271, 0.8789, 0.3961], ["Si", 0.8729, 0.6248, 0.3938], ["Si", 0.0023, 0.2499, 0.3514], ["Si", 0.246, 0.9947, 0.3521], ["Si", 0.002, 0.752, 0.3529], ["Si", 0.2519, 0.5009, 0.352], ["Si", 0.5013, 0.2519, 0.3526], ["Si", 0.7539, 0.0034, 0.3527], ["Si", 0.5041, 0.7544, 0.3503], ["Si", 0.7468, 0.4992, 0.3511], ["Si", 0.125, 0.125, 0.3071], ["Si", 0.375, 0.375, 0.3071], ["Si", 0.125, 0.625, 0.3071], ["Si", 0.375, 0.875, 0.3071], ["Si", 0.625, 0.125, 0.3071], ["Si", 0.875, 0.375, 0.3071], ["Si", 0.625, 0.625, 0.3071], ["Si", 0.875, 0.875, 0.3071], ["Si", 0.0, 0.0, 0.2633], ["Si", 0.25, 0.25, 0.2633], ["Si", 0.0, 0.5, 0.2633], ["Si", 0.25, 0.75, 0.2633], ["Si", 0.5, 0.0, 0.2633], ["Si", 0.75, 0.25, 0.2633], ["Si", 0.5, 0.5, 0.2633], ["Si", 0.75, 0.75, 0.2633], ["Si", 0.125, 0.375, 0.2194], ["Si", 0.375, 0.125, 0.2194], ["Si", 0.125, 0.875, 0.2194], ["Si", 0.375, 0.625, 0.2194], ["Si", 0.625, 0.375, 0.2194], ["Si", 0.875, 0.125, 0.2194], ["Si", 0.625, 0.875, 0.2194], ["Si", 0.875, 0.625, 0.2194], ["Si", 0.0, 0.25, 0.1755], ["Si", 0.25, 0.0, 0.1755], ["Si", 0.0, 0.75, 0.1755], ["Si", 0.25, 0.5, 0.1755], ["Si", 0.5, 0.25, 0.1755], ["Si", 0.75, 0.0, 0.1755], ["Si", 0.5, 0.75, 0.1755], ["Si", 0.75, 0.5, 0.1755], ["Si", 0.125, 0.125, 0.1316], ["Si", 0.375, 0.375, 0.1316], ["Si", 0.125, 0.625, 0.1316], ["Si", 0.375, 0.875, 0.1316], ["Si", 0.625, 0.125, 0.1316], ["Si", 0.875, 0.375, 0.1316], ["Si", 0.625, 0.625, 0.1316], ["Si", 0.875, 0.875, 0.1316], ["Si", 0.001, 0.9987, 0.0855], ["Si", 0.2506, 0.2464, 0.0865], ["Si", 0.9981, 0.5005, 0.0894], ["Si", 0.2469, 0.753, 0.0871], ["Si", 0.4981, 0.9997, 0.0877], ["Si", 0.7456, 0.2544, 0.0868], ["Si", 0.5012, 0.5002, 0.0855], ["Si", 0.7481, 0.7499, 0.086], ["Si", 0.122, 0.3766, 0.0463], ["Si", 0.372, 0.117, 0.0407], ["Si", 0.1212, 0.8698, 0.0384], ["Si", 0.3731, 0.6288, 0.0439], ["Si", 0.6216, 0.375, 0.0376], ["Si", 0.8699, 0.1259, 0.0444], ["Si", 0.6197, 0.8756, 0.0425], ["Si", 0.8746, 0.6198, 0.0431], ["Si", 0.979, 0.271, 0.004], ["Si", 0.2689, 0.9715, 0.9945], ["Si", 0.0202, 0.7106, 0.9973], ["Si", 0.2334, 0.5137, 0.0034], ["Si", 0.5179, 0.2175, 0.9973], ["Si", 0.7302, 0.0182, 0.0005], ["Si", 0.4775, 0.7675, 0.9982], ["Si", 0.774, 0.4829, 0.9953], ["Ti", 0.729, 0.5561, 0.6353], ["O", 0.1246, 0.9838, 0.7448], ["Sc", 0.9579, 0.9625, 0.7152], ["O", 0.4427, 0.9141, 0.6131], ["Ti", 0.8854, 0.1656, 0.8451], ["O", 0.7627, 0.4258, 0.8581], ["O", 0.5315, 0.0503, 0.4818], ["O", 0.8239, 0.9843, 0.8226], ["O", 0.1931, 0.9551, 0.573], ["Ti", 0.0422, 0.6564, 0.7755], ["O", 0.5631, 0.1727, 0.6318], ["O", 0.2486, 0.5379, 0.7206], ["O", 0.1792, 0.2888, 0.8066], ["O", 0.6608, 0.9597, 0.6433], ["O", 0.8354, 0.1817, 0.6471], ["O", 0.2259, 0.4825, 0.638], ["O", 0.4888, 0.3971, 0.8813], ["O", 0.9973, 0.7438, 0.5457], ["O", 0.8927, 0.612, 0.6312], ["O", 0.5485, 0.7011, 0.9589], ["O", 0.2708, 0.6996, 0.49], ["Sc", 0.8265, 0.6965, 0.7182], ["Ti", 0.9754, 0.2479, 0.6664], ["Sc", 0.3701, 0.3708, 0.5264], ["O", 0.989, 0.6119, 0.7189], ["Sc", 0.5726, 0.4617, 0.7227], ["O", 0.5274, 0.2755, 0.5419], ["Ti", 0.4639, 0.1895, 0.7453], ["O", 0.4503, 0.4469, 0.661], ["O", 0.6087, 0.6422, 0.8554], ["O", 0.8788, 0.3719, 0.9801], ["O", 0.628, 0.1206, 0.9848], ["O", 0.7235, 0.1882, 0.7991], ["O", 0.9505, 0.2262, 0.7898], ["O", 0.3957, 0.7582, 0.8734], ["O", 0.7545, 0.5348, 0.9454], ["O", 0.9486, 0.7356, 0.9518], ["O", 0.0031, 0.7287, 0.8292], ["O", 0.9638, 0.0544, 0.8805], ["O", 0.8376, 0.7842, 0.878], ["O", 0.0899, 0.2026, 0.573], ["O", 0.2852, 0.966, 0.6752], ["O", 0.6239, 0.8724, 0.8914], ["O", 0.0595, 0.1001, 0.678], ["O", 0.7225, 0.5528, 0.6953], ["Ti", 0.6667, 0.0072, 0.7827], ["Sc", 0.0654, 0.5765, 0.6597], ["O", 0.3053, 0.2836, 0.4783], ["O", 0.5003, 0.6222, 0.7352], ["Sc", 0.615, 0.2951, 0.8412], ["O", 0.0471, 0.2133, 0.9627], ["O", 0.8829, 0.3834, 0.4536], ["Sc", 0.1048, 0.1364, 0.912], ["O", 0.9444, 0.9675, 0.5814], ["Ti", 0.1667, 0.3475, 0.591], ["Ti", 0.6155, 0.153, 0.5173], ["Ti", 0.3012, 0.4004, 0.6982], ["O", 0.6324, 0.6338, 0.4542], ["Sc", 0.2864, 0.8778, 0.9008], ["O", 0.7779, 0.8109, 0.5714], ["O", 0.1303, 0.6118, 0.9848], ["Ti", 0.0656, 0.3308, 0.7656], ["O", 0.0566, 0.4851, 0.794], ["Sc", 0.1284, 0.6261, 0.5255], ["O", 0.9884, 0.2892, 0.8759], ["O", 0.1416, 0.7783, 0.8989], ["O", 0.3247, 0.2997, 0.5899], ["O", 0.3745, 0.1755, 0.6921], ["Sc", 0.4126, 0.5733, 0.8635], ["Sc", 0.9346, 0.7951, 0.6164], ["Ti", 0.3669, 0.5768, 0.6248], ["Ti", 0.0715, 0.0427, 0.555], ["O", 0.0321, 0.3752, 0.6347], ["O", 0.415, 0.3632, 0.7391], ["Sc", 0.4761, 0.0238, 0.6628], ["O", 0.5559, 0.0069, 0.8229], ["O", 0.8051, 0.7993, 0.4787], ["Ti", 0.7082, 0.0988, 0.6192], ["Sc", 0.8745, 0.4126, 0.9093], ["O", 0.8791, 0.836, 0.6776], ["Sc", 0.5996, 0.8277, 0.5939], ["O", 0.1021, 0.7417, 0.636], ["O", 0.3568, 0.7049, 0.6568], ["O", 0.6128, 0.6677, 0.6231], ["O", 0.6925, 0.0689, 0.5606], ["O", 0.1826, 0.453, 0.5463], ["O", 0.1644, 0.2913, 0.7159], ["Sc", 0.5318, 0.8251, 0.8346], ["Ti", 0.7114, 0.545, 0.8207], ["O", 0.8172, 0.6328, 0.787], ["Ti", 0.9974, 0.7079, 0.8941], ["O", 0.4539, 0.2494, 0.9513], ["O", 0.9317, 0.8193, 0.7601], ["Sc", 0.2496, 0.9117, 0.7875], ["O", 0.1328, 0.129, 0.4565], ["O", 0.7908, 0.9603, 0.9576], ["O", 0.2509, 0.2428, 0.8883], ["O", 0.5558, 0.0473, 0.7347], ["O", 0.371, 0.8644, 0.9762], ["O", 0.5215, 0.7583, 0.5382], ["Ti", 0.2184, 0.0855, 0.7074], ["Sc", 0.6781, 0.711, 0.9155], ["Ti", 0.4134, 0.6477, 0.5324], ["O", 0.4014, 0.813, 0.7827], ["O", 0.043, 0.5606, 0.4766], ["O", 0.2191, 0.014, 0.9462], ["O", 0.6403, 0.2763, 0.7245], ["O", 0.2598, 0.9927, 0.8478], ["O", 0.317, 0.0919, 0.7651], ["Sc", 0.1252, 0.4151, 0.8553], ["O", 0.1822, 0.7359, 0.7679], ["Sc", 0.3086, 0.1682, 0.8271], ["O", 0.4498, 0.5117, 0.5716], ["Ti", 0.8819, 0.8503, 0.5284], ["O", 0.9986, 0.5345, 0.8905], ["Sc", 0.7712, 0.9793, 0.8956], ["Ti", 0.3583, 0.3529, 0.9175], ["Ti", 0.8492, 0.816, 0.8138], ["O", 0.6856, 0.8331, 0.7876], ["O", 0.8099, 0.0631, 0.7337], ["O", 0.3051, 0.4394, 0.9659], ["O", 0.3816, 0.8793, 0.4533], ["Ti", 0.3562, 0.6547, 0.7585], ["O", 0.6222, 0.4411, 0.7908], ["O", 0.9196, 0.3186, 0.7173], ["O", 0.4505, 0.5135, 0.4877], ["Ti", 0.7889, 0.2239, 0.7439], ["O", 0.2658, 0.4851, 0.8854], ["O", 0.2921, 0.6819, 0.5751], ["O", 0.7479, 0.1765, 0.8795], ["Sc", 0.2699, 0.8413, 0.6199], ["O", 0.7316, 0.2208, 0.4839], ["O", 0.9912, 0.9845, 0.4973], ["O", 0.4702, 0.23, 0.8071], ["O", 0.3579, 0.5632, 0.8051], ["Sc", 0.5181, 0.3422, 0.6073], ["O", 0.6851, 0.4115, 0.6143]]}, "definitions": "The barrier for holes is the channel's valence edge less the insulator's, and that for electrons is the insulator's conduction edge less the channel's. By our own rule, the glass's valence edge passes over one filled level for every 20 anions, which in oxides usually puts it 0.2 to 0.7 eV under the highest, and with nitrogen can put it further. Its conduction edge passes over up to as many empty levels that are spread over fewer than ten atoms.", "run_times": ["r²SCAN and HSE06 on the channel's crystal in our DFT code (8 atoms): 26 s on 16 vCPUs (Intel Xeon).", "melt, quench and vibrations of the glass with PET-MAD, 6 runs (110 atoms): 2,311 to 3,301 s each on 4 vCPUs (AMD EPYC).", "r²SCAN relaxation of the glass in our DFT code, 6 runs (110 atoms): 186 to 826 s each on 16 vCPUs (AMD EPYC, Intel Xeon).", "levels of the glass in our DFT code, once with HSE06 and twice with dielectric-dependent PBE0, 6 runs (110 atoms): 238 to 871 s each on 16 vCPUs (AMD EPYC, Intel Xeon).", "melt and quench of the insulator on the channel with PET-MAD, 10 runs (225 atoms): 1,174 to 2,610 s each on 16 vCPUs (AMD EPYC).", "r²SCAN relaxation of the stack in our DFT code, 10 runs (225 atoms): 157 to 649 s each on 16 vCPUs (AMD EPYC, Intel Xeon)."]}